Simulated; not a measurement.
{"material": "IrTe2", "space_group": "C2 (5)", "method": "Plane-wave PAW DFT in our DFT code, on a perfect, fully ordered crystal, which may really be disordered, or stable only at another pressure or temperature. The main method, r²SCAN, relaxed it at 0 K within its space group, and searched its primitive cell for a lower electronic or magnetic state. Its Fermi surface is in r²SCAN, PBEsol, LAK (the meta-GGA of Lebeda, Aschebrock and Kümmel), HSE06 and r²SCAN with spin–orbit coupling, all from that structure and any moments, with no further search. Spin–orbit coupling is left out unless it's named. The interpolated bands were cut into sheets at a row of energies, for a thermal mean at 295 K, and Chambers's formula was summed over the electrons' semiclassical orbits on them, without magnetic breakdown. Except in any section on phonons, the scattering isn't calculated. Every state is assumed to have either the same mean free path λ or the same relaxation time, whose size then cancels from the weak-field Hall coefficient. In r²SCAN, PBEsol, LAK, HSE06 and r²SCAN with spin–orbit coupling the sheets are the program's coarser ones, since the run with the usual ones failed. The Hall tensors for assumed scattering in r²SCAN, PBEsol, LAK and HSE06, at 295 K, and any bands' parts of them, come instead from further runs, in which our own code summed the weak-field limit of Chambers's formula over the sheets' triangles, with no orbits. Those sheets were cut at the usual accuracy, though in HSE06 without the program's optional refinement.", "definitions": "The Hall tensor R is that of E = (R B) × J, and is negative for electrons. Its mean is a third of its trace. The Hall density is 1/|eR|, from that mean, and counts the carriers only for a single round pocket. ρλ is the resistivity times an equal path, and its mean is that of the mean conductivity. The Hall mobility is the size of the mean R over the mean resistivity, so in an anisotropic metal it mixes directions. It's left out where the anisotropy is extreme, or puts it above the mobility for every choice of axes. The ballistic conductance is per area of the named plane. x lies along a, y in the plane of a and b, and z at right angles to both.", "tests": "Our tests, as shares of a Hall tensor's largest component (or of 0.5e-10 m³/C, if that is more), for assumed scattering: in the main method, finer meshes and sheets moved about 4,000 metals' tensors at 0 K by a median 0.3%, about one in 100 by over 10%, and the worst by 56%. Our own sum over the triangles stands in for the orbits where the usual sheets failed, where ρλ differs over tenfold between directions, or where the tensors at 0 and 295 K lie very far apart. In PBEsol, VASP with BoltzTraP2 repeated 131 cells of up to 8 atoms within a median 2.5% for equal paths and 5% for equal times, though a tenth were over about 20% off, and the worst 73%. The finer settings moved the mean transverse magnetoresistance at 100 T nm by a median 0.3% of itself and up to 20%, where it's over 0.001%. HSE06's k-mesh is twice as coarse as the others', and neither it nor the phonons' meshes were tested.", "lab_check": "Our Hall coefficients missed their lab check, which was fixed beforehand for equal paths. In 15 nonmagnetic compounds at room temperature, two of them silicides and none an aluminide, the main method's differed from the measured ones by a median 59%, with one sign wrong, and 5 of 14 elements' signs were wrong too. For equal times the compounds' differed by 57%, with no sign wrong. With the phonons' own scattering they differed by 39%, with no sign wrong, in the 14 that gave a value. Most of the measurements are of films or were read off figures, and three doubtful ones were left out. Other studies of three of our worst misses, which we looked for only afterwards, differ from those used by up to tenfold and lie nearer to ours, so these figures may overstate our errors up to twofold.", "series": ["The Ir–Te system: Hall coefficients"], "doubts": ["Dispersion may matter to its structure, and was left out, so any weakly bound layers or chains may lie too far apart.", "Some of these results are doubtful; see the notes after them."], "with_the_phonons'_scattering": "Its phonons weren't calculated, so its stability is unchecked too.", "Hall_coefficient_at_295_K_for_assumed_scattering_1e-10_m3_C": {"r²SCAN": {"equal_mean_free_paths": {"xx": 3.25, "xz": 5.6, "yy": 8.57, "zx": 1.36, "zz": 3.52, "mean": 5.11}, "equal_relaxation_times": {"xx": -6.36, "xz": 4.4, "yy": -7.47, "zx": 1.24, "zz": -4.4, "mean": -6.08}}, "PBEsol": {"equal_mean_free_paths": {"xx": 3.84, "xz": 5.15, "yy": 7.0, "zx": 1.21, "zz": 3.54, "mean": 4.79}, "equal_relaxation_times": {"xx": -6.79, "xz": 3.86, "yy": -8.35, "zx": 1.14, "zz": -4.41, "mean": -6.52}}, "LAK": {"equal_mean_free_paths": {"xx": 3.39, "xz": 5.86, "yy": 8.62, "zx": 1.46, "zz": 3.3, "mean": 5.11}, "equal_relaxation_times": {"xx": -5.85, "xz": 4.23, "yy": -7.07, "zx": 1.19, "zz": -4.6, "mean": -5.84}}, "HSE06": {"equal_mean_free_paths": {"xx": 1.17, "xz": 4.02, "yy": 4.79, "zx": 1.3, "zz": 2.87, "mean": 2.94}, "equal_relaxation_times": {"xx": -6.37, "xz": 3.4, "yy": -6.85, "zx": 1.17, "zz": -4.5, "mean": -5.91}}, "r²SCAN with spin–orbit coupling": {"equal_mean_free_paths": {"xx": 4.49, "xz": 5.85, "yy": 8.39, "zx": 1.06, "zz": 2.01, "mean": 4.96}, "equal_relaxation_times": {"xx": -5.09, "xz": 3.57, "yy": -5.95, "zx": 0.751, "zz": -4.99, "mean": -5.34}}}, "its_mean_for_equal_paths": {"sign": "All 5 methods with a value have it positive, though they share that assumption.", "range_across_methods_1e-10_m3_C": 2.17, "as_percent_of_their_mean_size": 47.0, "equal_times_give_the_opposite_sign_in": ["r²SCAN", "PBEsol", "LAK", "HSE06", "r²SCAN with spin–orbit coupling"]}, "by_band_in_r²SCAN_for_equal_paths": {"about": "The bands near the Fermi level, upwards in energy, but for those with next to no part. Two that a screw axis sticks together on a face of the zone count as one.", "bands": [{"percent_of_the_conductivity": 0.0, "part_of_the_mean_Hall_coefficient_1e-10_m3_C": 0.092}, {"percent_of_the_conductivity": 2.9, "part_of_the_mean_Hall_coefficient_1e-10_m3_C": 3.09}, {"percent_of_the_conductivity": 5.2, "part_of_the_mean_Hall_coefficient_1e-10_m3_C": 0.969}, {"percent_of_the_conductivity": 12.8, "part_of_the_mean_Hall_coefficient_1e-10_m3_C": 6.83}, {"percent_of_the_conductivity": 25.2, "part_of_the_mean_Hall_coefficient_1e-10_m3_C": -2.0}, {"percent_of_the_conductivity": 21.6, "part_of_the_mean_Hall_coefficient_1e-10_m3_C": -1.68}, {"percent_of_the_conductivity": 18.5, "part_of_the_mean_Hall_coefficient_1e-10_m3_C": -1.83}, {"percent_of_the_conductivity": 13.8, "part_of_the_mean_Hall_coefficient_1e-10_m3_C": -0.365}]}, "magnetoresistance": {"about": "The rise of the resistivity in a field, in % and to no finer than 0.001, for equal paths. It depends only on the field times the path. A mean is over fields and currents along x, y and z. These values have no lab check.", "transverse_mean": {"r²SCAN": {"100 T nm": 3.8, "1000 T nm": 150.0}, "PBEsol": {"100 T nm": 4.0, "1000 T nm": 150.0}, "LAK": {"100 T nm": 3.9, "1000 T nm": 150.0}, "HSE06": {"100 T nm": 4.0, "1000 T nm": 150.0}, "r²SCAN with spin–orbit coupling": {"100 T nm": 4.1, "1000 T nm": 150.0}}, "longitudinal_mean": {"r²SCAN": {"100 T nm": 2.4, "1000 T nm": 39.0}, "PBEsol": {"100 T nm": 2.4, "1000 T nm": 41.0}, "LAK": {"100 T nm": 2.4, "1000 T nm": 38.0}, "HSE06": {"100 T nm": 2.4, "1000 T nm": 38.0}, "r²SCAN with spin–orbit coupling": {"100 T nm": 2.4, "1000 T nm": 44.0}}, "in_r²SCAN_at_100_T_nm": {"field along x": {"current along x": 1.3, "current along y": 0.34, "current along z": 11.0}, "field along y": {"current along x": 1.0, "current along y": 0.18, "current along z": 5.8}, "field along z": {"current along x": 3.6, "current along y": 1.3, "current along z": 5.7}}}, "Fermi_surface": {"r²SCAN": {"rho_lambda_1e-16_ohm_m2": {"xx": 41.1, "xz": 17.0, "yy": 19.0, "zx": 17.0, "zz": 174.0, "mean": 35.7}, "mean_speed_1e5_m_s": 5.76, "ballistic_conductance_1e15_S_m2": {"(001)": 0.089, "(100)": 0.204, "(010)": 0.317, "(110)": 0.308, "(101)": 0.172, "(011)": 0.312, "(111)": 0.303}}, "PBEsol": {"rho_lambda_1e-16_ohm_m2": {"xx": 39.8, "xz": 15.7, "yy": 18.5, "zx": 15.7, "zz": 167.0, "mean": 34.8}, "mean_speed_1e5_m_s": 5.53, "ballistic_conductance_1e15_S_m2": {"(001)": 0.0915, "(100)": 0.21, "(010)": 0.325, "(110)": 0.316, "(101)": 0.178, "(011)": 0.32, "(111)": 0.311}}, "LAK": {"rho_lambda_1e-16_ohm_m2": {"xx": 43.1, "xz": 17.4, "yy": 19.0, "zx": 17.4, "zz": 173.0, "mean": 36.2}, "mean_speed_1e5_m_s": 5.83, "ballistic_conductance_1e15_S_m2": {"(001)": 0.0888, "(100)": 0.197, "(010)": 0.315, "(110)": 0.306, "(101)": 0.167, "(011)": 0.311, "(111)": 0.301}}, "HSE06": {"rho_lambda_1e-16_ohm_m2": {"xx": 43.9, "xz": 15.7, "yy": 19.2, "zx": 15.7, "zz": 157.0, "mean": 36.5}, "mean_speed_1e5_m_s": 6.55, "ballistic_conductance_1e15_S_m2": {"(001)": 0.0928, "(100)": 0.193, "(010)": 0.311, "(110)": 0.302, "(101)": 0.164, "(011)": 0.306, "(111)": 0.297}}, "r²SCAN with spin–orbit coupling": {"rho_lambda_1e-16_ohm_m2": {"xx": 42.7, "xz": 16.9, "yy": 20.1, "zx": 16.9, "zz": 197.0, "mean": 37.9}, "mean_speed_1e5_m_s": 5.11, "ballistic_conductance_1e15_S_m2": {"(001)": 0.0834, "(100)": 0.191, "(010)": 0.297, "(110)": 0.29, "(101)": 0.163, "(011)": 0.293, "(111)": 0.285}}}, "at_0_K": {"Hall_coefficient_1e-10_m3_C": {"r²SCAN": {"equal_mean_free_paths": {"xx": 3.7, "xz": 6.39, "yy": 11.3, "zx": 1.53, "zz": 3.86, "mean": 6.27}, "equal_relaxation_times": {"xx": -6.27, "xz": 4.64, "yy": -6.77, "zx": 1.31, "zz": -4.22, "mean": -5.75}}}, "largest_change_of_a_component_with_finer_meshes_and_sheets_in_r²SCAN": {"equal_mean_free_paths": {"1e-10_m3_C": 0.12, "percent_of_the_largest_component": 1.0}, "equal_relaxation_times": {"1e-10_m3_C": 0.014, "percent_of_the_largest_component": 0.2}}}, "copper_calculated_likewise": {"Hall_coefficient_at_295_K_1e-10_m3_C": {"with_the_phonons'_scattering": {"r²SCAN": -0.399, "PBEsol": -0.389, "RPBE": -0.477}, "equal_mean_free_paths": {"r²SCAN": -0.357, "PBEsol": -0.358, "LAK": -0.35, "HSE06": -0.375}, "equal_relaxation_times": {"r²SCAN": -0.452, "PBEsol": -0.453, "LAK": -0.444, "HSE06": -0.472}}, "transverse_magnetoresistance_at_100_T_nm_percent": {"r²SCAN": 0.027, "PBEsol": 0.027, "LAK": 0.027, "HSE06": 0.028}}, "structure_in_r²SCAN": {"conventional_cell": {"lengths_A": [13.1268, 3.9966, 23.0261], "angles_deg": [90.0, 91.21, 90.0]}, "primitive_vectors_A": [[6.5634, -1.9983, 0.0], [6.5634, 1.9983, 0.0], [-0.4875, 0.0, 23.021]], "fractional_sites": [["Ir", 0.9993, 0.0007, 0.0], ["Ir", 0.6566, 0.3434, 0.5], ["Ir", 0.2923, 0.974, 0.3723], ["Ir", 0.026, 0.7077, 0.6277], ["Ir", 0.6249, 0.6457, 0.8685], ["Ir", 0.3543, 0.3751, 0.1315], ["Ir", 0.3966, 0.0627, 0.7581], ["Ir", 0.9373, 0.6034, 0.2419], ["Te", 0.6572, 0.3418, 0.615], ["Te", 0.6582, 0.3428, 0.385], ["Te", 0.9968, 0.0042, 0.1153], ["Te", 0.9958, 0.0032, 0.8847], ["Te", 0.756, 0.4415, 0.7586], ["Te", 0.5585, 0.244, 0.2414], ["Te", 0.2947, 0.9751, 0.2578], ["Te", 0.0249, 0.7053, 0.7422], ["Te", 0.6313, 0.6307, 0.9856], ["Te", 0.3693, 0.3687, 0.0144], ["Te", 0.2904, 0.9769, 0.4882], ["Te", 0.0231, 0.7096, 0.5118], ["Te", 0.7329, 0.7355, 0.1323], ["Te", 0.2645, 0.2671, 0.8677], ["Te", 0.3935, 0.0764, 0.6405], ["Te", 0.9236, 0.6065, 0.3595]]}, "notes_on_the_results": {"doubts": ["In HSE06 the program warned of a possible lower state, with a gap or unpaired spins, though true metals can get that warning too. None was searched for.", "The mean Hall coefficient's sign depends on the scattering: r²SCAN's for equal paths is the opposite of that for equal times, and so may be wrong.", "In r²SCAN its ρλ differs 9.3-fold between directions, so a polycrystal's Hall coefficient can lie far from this mean.", "In r²SCAN with spin–orbit coupling the run for a better Hall tensor at 295 K gave no value, so it's that of the program's orbits, and may be 10% off or much more."]}, "run_times": ["relaxation of the crystal in our DFT code, with no result as it ran out of memory: 1,953 s on 32 vCPUs (AMD EPYC 9755).", "relaxation of the crystal in our DFT code, with no result as it ran out of memory: 1,350 s on 60 vCPUs (Intel Xeon).", "r²SCAN relaxation of the crystal, with a search for lower electronic states, in our DFT code (24 atoms): 1,282 s on 32 vCPUs (AMD EPYC).", "r²SCAN Fermi sheets at 295 K, with their orbits in a magnetic field, in our DFT code, in which at least one calculation stopped for want of memory: 341 s on 16 vCPUs (AMD EPYC).", "r²SCAN Fermi sheets at 295 K, with their orbits in a magnetic field, in our DFT code (24 atoms): 323 s on 16 vCPUs (Intel Xeon).", "r²SCAN Fermi sheets at 0 K, with their orbits in a magnetic field, in our DFT code (24 atoms): 515 s on 16 vCPUs (AMD EPYC 9755).", "PBEsol Fermi sheets at 295 K, with their orbits in a magnetic field, in our DFT code, in which at least one calculation stopped for want of memory: 434 s on 16 vCPUs (Intel Xeon).", "PBEsol Fermi sheets at 295 K, with their orbits in a magnetic field, in our DFT code (24 atoms): 105 s on 16 vCPUs (AMD EPYC).", "LAK Fermi sheets at 295 K, with their orbits in a magnetic field, in our DFT code, in which at least one calculation stopped for want of memory: 340 s on 16 vCPUs (AMD EPYC).", "LAK Fermi sheets at 295 K, with their orbits in a magnetic field, in our DFT code (24 atoms): 294 s on 16 vCPUs (Intel Xeon).", "HSE06 Fermi sheets at 295 K, with their orbits in a magnetic field, in our DFT code, in which at least one calculation stopped for want of memory: 8,020 s on 16 vCPUs (Intel Xeon).", "HSE06 Fermi sheets at 295 K, with their orbits in a magnetic field, in our DFT code (24 atoms): 435 s on 16 vCPUs (Intel Xeon).", "r²SCAN with spin–orbit coupling Fermi sheets at 295 K, with their orbits in a magnetic field, in our DFT code, in which at least one calculation stopped for want of memory, 2 runs: 78 to 141 s each on 16 vCPUs (AMD EPYC, Intel Xeon).", "r²SCAN with spin–orbit coupling Fermi sheets at 295 K, with their orbits in a magnetic field, in our DFT code, in which at least one calculation stopped for want of memory: 496 s on 32 vCPUs (AMD EPYC 9755).", "r²SCAN with spin–orbit coupling Fermi sheets at 295 K, with their orbits in a magnetic field, in our DFT code (24 atoms): 575 s on 32 vCPUs (AMD EPYC).", "r²SCAN Fermi sheets at 0 K, with their orbits in a magnetic field, in our DFT code, in which at least one calculation stopped for want of memory: 100 s on 16 vCPUs (Intel Xeon).", "r²SCAN Fermi sheets at 0 K, with their orbits in a magnetic field, in our DFT code (24 atoms): 870 s on 32 vCPUs (AMD EPYC 9755).", "r²SCAN Fermi sheets at 295 K, for the sum over their triangles, in our DFT code, in which at least one calculation stopped for want of memory (24 atoms): 449 s on 16 vCPUs (Intel Xeon).", "r²SCAN Fermi sheets at 295 K, for the sum over their triangles, in our DFT code (24 atoms): 1,125 s on 32 vCPUs (Intel Xeon).", "PBEsol Fermi sheets at 295 K, for the sum over their triangles, in our DFT code, in which at least one calculation stopped for want of memory (24 atoms): 216 s on 16 vCPUs (AMD EPYC).", "PBEsol Fermi sheets at 295 K, for the sum over their triangles, in our DFT code (24 atoms): 506 s on 32 vCPUs (AMD EPYC).", "LAK Fermi sheets at 295 K, for the sum over their triangles, in our DFT code, in which at least one calculation stopped for want of memory (24 atoms): 487 s on 16 vCPUs (Intel Xeon).", "LAK Fermi sheets at 295 K, for the sum over their triangles, in our DFT code (24 atoms): 844 s on 32 vCPUs (AMD EPYC).", "HSE06 Fermi sheets at 295 K, for the sum over their triangles, in our DFT code (24 atoms): 1,333 s on 16 vCPUs (AMD EPYC).", "r²SCAN with spin–orbit coupling Fermi sheets at 295 K, for the sum over their triangles, in our DFT code, in which at least one calculation stopped for want of memory: 284 s on 16 vCPUs (Intel Xeon).", "r²SCAN with spin–orbit coupling Fermi sheets at 295 K, for the sum over their triangles, in our DFT code, in which at least one calculation stopped for want of memory, 2 runs (24 atoms): 972 to 978 s each on 32 vCPUs (AMD EPYC, Intel Xeon)."]}